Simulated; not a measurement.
{"formula": "ThHTeI", "space_group": "R3m", "property": "Bader charges", "method": {"name": "r²SCAN+rVV10, with Bader's analysis of the density", "program": "our DFT code", "known_error": "In our tests on over 100 crystals, our DFT code's and VASP's mean charges of an element differed by 0.01 e in the median, and by about 0.3 e at most, in perchlorates, where our DFT code's match a calculation with all the electrons."}, "notes": ["A Bader charge is not an oxidation state: in a salt it's usually smaller, and in an alloy it also counts how the atoms share the space.", "Our own script averages the atoms' charges, and gives any maximum of the density on a bond between two like atoms of a non-metal or metalloid to those atoms.", "The values leave out spin–orbit coupling.", "The remaining notes are on the crystal's structure and ground state.", "The gap in r²SCAN+rVV10 is typically 20 to 30% too narrow, by our tests.", "With spin–orbit coupling a gap in r²SCAN+rVV10 is usually too narrow, so it needn't be nearer the real one than the gap without."], "values": {"mean_charges_e": {"Th": 2.08, "H": -0.61, "Te": -0.9, "I": -0.57}, "mean_basin_volumes_Å3": {"Th": 21.6, "H": 7.9, "Te": 42.1, "I": 41.9}}, "structure": {"cell": {"a": 4.163, "c": 22.671}, "sites": [["Th", "3a", 0, 0, 0], ["H", "3a", 0, 0, 0.3278], ["Te", "3a", 0, 0, 0.754], ["I", "3a", 0, 0, 0.5684]], "relaxed_in": "r²SCAN+rVV10", "starting_structure": "a calculated one from the Alexandria database"}, "ground_state": {"method": "r²SCAN+rVV10", "program": "our DFT code", "energy_above_hull_meV_per_atom": 0, "magnetic_order": "none"}, "run_times": {"this_property": ["Our DFT code, r²SCAN+rVV10 single point with Bader charges (4 atoms, 392 k-points): 17 s on 4 vCPUs (Intel Xeon)."]}}